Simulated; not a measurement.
{"material": "amorphous SiO₂/largely crystalline HfO₂ with an oxide layer of Mo", "family": "dipole layers between amorphous silica and largely crystalline hafnia", "design": {"dopant": "Mo", "codopant": null, "share": 50}, "added_cations_1e14_per_cm2": {"Mo": 7.26}, "method": "Learned potentials made this structure. NEP89 quenched the two films, and PET-MAD relaxed them, and then, with every mass set to 25 u, melted the middle of the stack at 5000 K, held it at 3200 K for 4.5 ps, cooled it to 1400 K in 9 ps and then to 100 K, and relaxed it. r²SCAN at 500 eV (PAW, Γ point, dipole correction) then relaxed it for up to 12 steps, towards 0.12 eV/Å. Atoms tagged 0 stayed where the potentials put them, and those tagged 2 moved as one body. The undoped stacks' and crystalline oxides' values were calculated beforehand in the DFT code, with the same PAW files. A threshold shift is the vacuum step of a blank, which is the same stack with a layer of HfO₂, less this stack's.", "check_against_measurements": "This method missed its check: for six elements, differences between mean shifts were 0.32 V off, where 0.25 was allowed and predicting no change gives 0.44. That supports a large change's direction, and not its size. The other quantities are unchecked. No measured shift was compared for Mo.", "limits": "There is no silicon channel, gate metal or fixed charge, and the layer was put at the interface by hand. The potentials have no explicit long-range electrostatics. PET-MAD's energies favour large dipoles more than r²SCAN's do, so it probably exaggerates differences between layers. The slab's free faces can set its gap. The melt's height is fixed by an assumed volume for each oxide, which the added thickness mostly repeats.", "note": "This is one small glass. Its step scatters from glass to glass by 0.6 to 1.2 V, depending on the layer, so only the mean of many is a prediction. A state's shares are as the DFT code divides it among the atoms, and another division would give other shares.", "zero_of_the_shifts": "The blank only adds HfO₂ to HfO₂, which should shift nothing, yet its vacuum step lies 0.26 ± 0.05 V from that of the stack with no layer, for an unknown cause. So the zero of these shifts is unsure by about that much, and those from the blank were mostly more negative than the measured ones. This layer's mean shift is negative from the blank and positive from the stack with no layer, so the calculation doesn't show which way it moves a threshold.", "threshold_shift_of_all_cells_V": {"mean": -0.252, "standard_error": 0.083, "cells": 124, "mean_from_the_stack_with_no_layer": 0.008}, "r2SCAN": {"vacuum_step_hafnia_less_silica_eV": -0.379, "slab_gap_eV": 1.846, "highest_filled_state_shares": {"O": 0.95, "Si": 0.0, "Hf": 0.05, "Mo": 0.0}, "lowest_empty_state_shares": {"O": 0.38, "Si": 0.0, "Hf": 0.02, "Mo": 0.6}, "threshold_shift_V": -0.648, "largest_force_left_eV_per_angstrom": 0.07, "dopants": {"Mo": {"effective_coordination_number": 4.0, "oxygen_bond_angstrom": 1.794, "share_of_its_oxygens_on_Si": 0.12, "share_of_its_oxygens_on_Hf": 0.5}}, "Si_O_Si_bridges": 46, "oxygens_on_one_Si": 4, "O_O_bonds": 0}, "structure_from_the_learned_potentials": {"cell_angstrom": [10.5, 10.5, 31.0], "elements": "O Si O Si O O O O O O Si O Si O O O O Si O Si O O O Si O O Si O O O O Si Si Si O O Si O Si O O O O O O O Si Si Si O Si O Si Si O Si O O O O Si O Si Si O O O O O O Si O O Hf O O O O O O O Hf O O Hf O O Hf Hf Hf Hf O O O O O Hf O O O O O Hf O Hf Hf Hf O Hf O Hf Hf O O O Hf O Hf Hf O O O O Hf O O O O O O Hf O O Hf O O Hf O O Hf Hf O O O Mo O Mo O Mo Mo O O O O O O Mo O O O O O Mo O Mo O O O O O O O O O Mo O", "tags": "10001100010110110101101110011001111100011100111000100111100001000000010011211212221112221112221121211221212112211211211221221222211222112112221111111111111111111111111111111111", "positions_angstrom": [[4.048, 6.199, 10.728], [8.499, 0.38, 6.578], [6.005, 5.307, 8.171], [9.253, 5.872, 7.113], [10.221, 0.308, 19.677], [6.574, 3.79, 10.416], [2.183, 1.842, 8.359], [8.112, 10.235, 8.021], [0.698, 2.908, 6.439], [6.263, 8.996, 9.466], [9.8, 2.844, 7.286], [9.821, 5.572, 10.57], [1.027, 2.235, 9.377], [5.594, 0.103, 7.552], [8.078, 8.132, 21.351], [8.701, 1.428, 11.81], [1.512, 9.627, 8.028], [6.614, 8.533, 10.974], [10.091, 1.973, 8.622], [9.253, 6.993, 10.042], [4.132, 3.992, 9.577], [7.318, 10.379, 5.566], [6.803, 1.014, 9.884], [3.551, 4.688, 10.929], [7.157, 9.817, 11.834], [7.854, 5.862, 6.281], [1.434, 7.113, 6.264], [1.06, 9.866, 11.732], [3.019, 8.51, 9.925], [1.994, 0.681, 5.998], [9.397, 4.352, 7.652], [0.873, 8.306, 11.964], [1.518, 0.804, 12.193], [9.692, 2.291, 12.749], [0.131, 8.076, 13.397], [4.296, 9.656, 18.136], [5.011, 2.874, 6.363], [5.503, 6.865, 6.063], [4.252, 7.87, 6.071], [7.827, 7.426, 10.778], [2.387, 7.684, 12.176], [1.459, 1.658, 10.821], [9.069, 6.907, 8.377], [4.816, 9.271, 5.355], [10.461, 7.933, 10.652], [4.399, 3.904, 12.091], [5.947, 3.474, 11.918], [2.5, 8.381, 8.419], [2.096, 2.129, 6.754], [8.59, 2.023, 6.556], [3.674, 7.687, 11.162], [5.71, 4.23, 5.782], [5.738, 3.947, 9.047], [0.495, 4.521, 10.894], [0.932, 3.838, 9.507], [7.212, 0.895, 11.457], [2.002, 4.846, 11.448], [1.685, 7.072, 7.884], [0.053, 6.23, 6.145], [9.991, 10.393, 6.272], [1.025, 9.971, 6.498], [5.15, 8.206, 11.655], [6.66, 10.376, 8.734], [6.28, 5.552, 6.57], [3.852, 8.416, 7.538], [5.303, 1.534, 5.481], [3.381, 3.003, 6.329], [5.571, 2.79, 7.908], [1.128, 8.597, 5.669], [0.435, 1.401, 13.239], [5.718, 0.02, 5.929], [2.946, 6.941, 5.578], [5.979, 5.857, 19.795], [4.548, 4.268, 20.192], [6.415, 9.341, 23.825], [2.864, 5.62, 19.985], [1.285, 5.448, 22.027], [6.412, 4.094, 23.826], [6.395, 3.288, 19.773], [8.165, 3.768, 25.637], [8.165, 9.019, 25.638], [4.663, 5.208, 24.12], [5.09, 0.638, 14.892], [4.741, 2.751, 21.603], [8.079, 9.772, 20.025], [9.913, 9.342, 23.822], [1.171, 1.326, 25.585], [8.163, 10.457, 24.112], [1.182, 4.268, 20.344], [2.895, 1.689, 21.543], [9.731, 1.755, 21.481], [9.917, 1.367, 23.631], [4.665, 1.326, 25.584], [2.911, 4.095, 23.827], [9.186, 5.871, 13.728], [2.855, 3.1, 20.012], [4.665, 10.456, 24.113], [3.808, 7.153, 17.279], [1.162, 3.766, 25.645], [6.268, 0.153, 20.143], [1.157, 8.006, 21.738], [6.414, 6.618, 23.635], [2.913, 7.872, 25.216], [8.147, 5.698, 22.0], [2.913, 2.619, 25.212], [2.909, 6.892, 21.515], [9.914, 2.621, 25.213], [4.039, 4.487, 18.02], [10.2, 6.614, 18.281], [1.159, 9.019, 25.639], [1.164, 5.206, 24.119], [9.794, 6.994, 21.575], [4.74, 8.014, 21.623], [2.916, 1.372, 23.625], [8.304, 0.158, 21.918], [1.249, 9.509, 20.348], [4.66, 3.766, 25.64], [6.464, 6.817, 21.555], [4.581, 9.58, 20.341], [9.917, 4.091, 23.826], [8.157, 1.329, 25.582], [6.48, 8.281, 19.372], [1.17, 6.578, 25.589], [1.162, 10.458, 24.112], [1.102, 0.223, 21.969], [2.918, 6.622, 23.632], [2.912, 9.346, 23.83], [9.913, 6.618, 23.635], [8.166, 6.578, 25.59], [6.064, 6.528, 16.951], [6.556, 1.77, 21.496], [6.412, 1.368, 23.626], [4.665, 9.015, 25.638], [6.415, 7.87, 25.217], [4.578, 0.234, 22.027], [1.043, 2.742, 21.703], [9.914, 7.874, 25.214], [10.249, 5.791, 20.084], [4.654, 5.454, 21.94], [6.412, 2.62, 25.21], [8.166, 5.208, 24.117], [4.664, 6.575, 25.594], [2.914, 0.295, 20.124], [9.897, 3.244, 19.784], [2.972, 8.71, 17.52], [7.611, 4.818, 15.718], [3.418, 0.522, 14.848], [2.905, 8.297, 19.819], [8.163, 4.563, 14.167], [9.726, 7.854, 15.031], [1.071, 4.81, 18.146], [8.943, 2.872, 14.074], [10.237, 3.562, 11.941], [8.186, 5.195, 18.623], [6.779, 4.415, 12.949], [8.074, 8.079, 14.858], [10.166, 10.462, 17.684], [10.104, 6.491, 16.09], [2.893, 9.423, 15.781], [2.915, 0.7, 13.014], [8.162, 2.82, 22.053], [8.452, 7.552, 17.757], [8.146, 3.257, 19.051], [1.447, 9.77, 18.108], [6.951, 6.733, 18.343], [10.074, 8.27, 19.644], [8.151, 1.548, 19.914], [8.432, 10.194, 17.949], [10.393, 1.448, 16.965], [2.531, 5.166, 15.808], [2.81, 1.814, 15.727], [1.544, 7.265, 17.746], [6.19, 1.903, 12.233], [10.26, 9.26, 16.097], [2.676, 5.466, 17.45], [8.099, 2.732, 17.472]]}, "structure_after_r2SCAN": {"cell_angstrom": [10.5, 10.5, 31.0], "elements": "O Si O Si O O O O O O Si O Si O O O O Si O Si O O O Si O O Si O O O O Si Si Si O O Si O Si O O O O O O O Si Si Si O Si O Si Si O Si O O O O Si O Si Si O O O O O O Si O O Hf O O O O O O O Hf O O Hf O O Hf Hf Hf Hf O O O O O Hf O O O O O Hf O Hf Hf Hf O Hf O Hf Hf O O O Hf O Hf Hf O O O O Hf O O O O O O Hf O O Hf O O Hf O O Hf Hf O O O Mo O Mo O Mo Mo O O O O O O Mo O O O O O Mo O Mo O O O O O O O O O Mo O", "tags": "10001100010110110101101110011001111100011100111000100111100001000000010011211212221112221112221121211221212112211211211221221222211222112112221111111111111111111111111111111111", "positions_angstrom": [[4.158, 6.199, 10.9], [8.499, 0.38, 6.578], [6.005, 5.307, 8.171], [9.253, 5.872, 7.113], [10.246, 0.659, 19.41], [6.55, 3.762, 10.419], [2.183, 1.842, 8.359], [8.112, 10.235, 8.021], [0.698, 2.908, 6.439], [6.287, 8.996, 9.466], [9.8, 2.844, 7.286], [9.786, 5.549, 10.552], [1.026, 2.253, 9.37], [5.594, 0.103, 7.552], [8.102, 8.534, 21.14], [8.729, 1.505, 11.762], [1.512, 9.627, 8.028], [6.655, 8.562, 10.979], [10.091, 1.973, 8.622], [9.27, 6.99, 10.036], [4.125, 4.081, 9.539], [7.318, 10.379, 5.566], [6.81, 1.022, 9.872], [3.562, 4.709, 10.931], [7.239, 9.844, 11.811], [7.854, 5.862, 6.281], [1.434, 7.113, 6.264], [1.032, 9.895, 11.635], [3.049, 8.44, 9.914], [1.994, 0.681, 5.998], [9.397, 4.352, 7.652], [0.904, 8.334, 11.909], [1.511, 0.809, 12.154], [9.713, 2.327, 12.752], [0.116, 8.111, 13.306], [4.337, 10.015, 17.938], [5.011, 2.874, 6.363], [5.503, 6.865, 6.063], [4.252, 7.87, 6.071], [7.865, 7.452, 10.779], [2.423, 7.76, 12.19], [1.467, 1.706, 10.813], [9.069, 6.907, 8.377], [4.816, 9.271, 5.355], [10.528, 7.889, 10.594], [4.338, 3.793, 12.044], [5.91, 3.441, 11.917], [2.5, 8.381, 8.419], [2.096, 2.129, 6.754], [8.59, 2.023, 6.556], [3.724, 7.705, 11.201], [5.71, 4.23, 5.782], [5.738, 3.947, 9.047], [0.501, 4.544, 10.875], [0.927, 3.855, 9.486], [7.253, 0.921, 11.438], [2.004, 4.934, 11.38], [1.685, 7.072, 7.884], [0.053, 6.23, 6.145], [9.991, 10.393, 6.272], [1.025, 9.971, 6.498], [5.183, 8.292, 11.662], [6.66, 10.376, 8.734], [6.28, 5.552, 6.57], [3.852, 8.416, 7.538], [5.303, 1.534, 5.481], [3.381, 3.003, 6.329], [5.571, 2.79, 7.908], [1.128, 8.597, 5.669], [0.433, 1.388, 13.221], [5.718, 0.02, 5.929], [2.946, 6.941, 5.578], [6.051, 6.232, 19.54], [4.623, 4.641, 19.97], [6.465, 9.769, 23.604], [2.93, 6.01, 19.736], [1.378, 5.849, 21.804], [6.462, 4.522, 23.606], [6.461, 3.662, 19.529], [8.215, 4.196, 25.416], [8.214, 9.448, 25.417], [4.712, 5.637, 23.899], [5.204, 0.669, 14.753], [4.807, 3.148, 21.382], [8.129, 10.16, 19.805], [9.963, 9.77, 23.601], [1.221, 1.754, 25.364], [8.213, 10.885, 23.891], [1.238, 4.64, 20.145], [2.947, 2.087, 21.33], [9.785, 2.149, 21.27], [9.966, 1.796, 23.41], [4.715, 1.754, 25.363], [2.961, 4.523, 23.606], [9.13, 5.883, 13.583], [2.915, 3.489, 19.823], [4.715, 10.884, 23.892], [3.897, 7.439, 17.31], [1.212, 4.194, 25.424], [6.315, 0.53, 19.931], [1.198, 8.404, 21.502], [6.464, 7.046, 23.414], [2.963, 8.3, 24.996], [8.197, 6.105, 21.768], [2.963, 3.047, 24.991], [2.956, 7.274, 21.289], [9.964, 3.05, 24.992], [4.12, 4.76, 17.824], [10.241, 6.902, 18.085], [1.209, 9.447, 25.418], [1.214, 5.635, 23.899], [9.827, 7.402, 21.355], [4.8, 8.409, 21.342], [2.966, 1.8, 23.404], [8.35, 0.566, 21.705], [1.267, 9.908, 20.125], [4.709, 4.194, 25.42], [6.513, 7.193, 21.336], [4.617, 10.003, 20.118], [9.967, 4.519, 23.605], [8.207, 1.757, 25.361], [6.592, 8.663, 19.071], [1.22, 7.007, 25.368], [1.212, 10.886, 23.891], [1.121, 0.632, 21.734], [2.968, 7.05, 23.412], [2.962, 9.775, 23.609], [9.963, 7.046, 23.414], [8.216, 7.006, 25.37], [6.134, 6.928, 16.687], [6.626, 2.163, 21.282], [6.462, 1.797, 23.405], [4.715, 9.444, 25.417], [6.465, 8.298, 24.996], [4.611, 0.642, 21.8], [1.095, 3.143, 21.508], [9.964, 8.302, 24.993], [10.307, 6.156, 19.902], [4.709, 5.864, 21.705], [6.462, 3.049, 24.989], [8.216, 5.636, 23.896], [4.714, 7.004, 25.374], [2.935, 0.683, 19.908], [9.963, 3.611, 19.56], [3.016, 8.986, 17.438], [7.567, 4.986, 15.629], [3.527, 0.606, 14.72], [2.926, 8.685, 19.59], [8.115, 4.61, 14.102], [9.698, 7.981, 14.925], [1.148, 5.103, 17.953], [8.928, 2.92, 14.048], [10.31, 3.589, 11.966], [8.266, 5.537, 18.403], [6.687, 4.43, 12.934], [8.049, 8.141, 14.653], [10.18, 10.728, 17.422], [10.136, 6.587, 15.913], [2.937, 9.548, 15.631], [2.938, 0.696, 12.906], [8.219, 3.236, 21.806], [8.541, 7.848, 17.447], [8.215, 3.624, 18.827], [1.471, 10.087, 17.889], [7.009, 7.112, 18.091], [10.074, 8.628, 19.417], [8.21, 1.908, 19.696], [8.447, 10.527, 17.713], [10.42, 1.662, 16.614], [2.652, 5.57, 15.646], [2.969, 1.947, 15.558], [1.567, 7.562, 17.546], [6.206, 1.883, 12.234], [10.24, 9.436, 15.906], [2.763, 5.778, 17.306], [8.188, 3.051, 17.262]]}, "run_times": ["melt and quench of 2 cells with the learned potential PET-MAD, 64 runs (176 atoms): 2,245 to 7,920 s each on 4 vCPUs (AMD EPYC, Intel Xeon).", "r²SCAN relaxation, 128 runs (176 atoms): 134 to 1,519 s each on 16 vCPUs (AMD EPYC, Intel Xeon).", "HSE06 single point, 4 runs (176 atoms): 613 to 1,022 s each on 16 vCPUs (AMD EPYC, Intel Xeon)."]}